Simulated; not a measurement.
{"formula": "LiCa3Si2N5", "space_group": "C2/c", "property": "orbital make-up of the electronic states", "method": {"name": "r²SCAN, with Löwdin's projections of the states", "program": "our DFT code", "known_error": "In our tests on 61 crystals, our DFT code and VASP agreed within 0.05 eV on a centre and 1 point on a share nine times in ten, but another choice of orbitals often changes a share by 10 to 60% of itself, and typically moves a centre by 0.1 eV, or by 0.3 for an early metal's d and 0.7 for a metal's p."}, "notes": ["Our DFT code projects the states on free atoms' orbitals, made orthogonal by Löwdin's method, and our own script averages over energy, so counts and shares are approximate.", "A shell's centre is the mean energy of the middle 80% of its filled states, over all its element's atoms, and its marks are the means around their 10% and 90% points. Its count includes its share of the bonds, so a formally empty shell has one too.", "What a shell has below the lowest energy that is counted, as in the 2s bands of N, O and F, is left out, so its count can be short.", "Energies are from the valence-band top, and states are counted down to −12 eV. A shell may have gaps between its marks, so its centre is a mean and needn't be a level. Weight in a distant band can pull a mark far out, and the centre too.", "The shares of the highest filled and the lowest empty state are means over any states that are degenerate with them. Those within 0.3 eV can differ, since a flatter band nearby can outweigh that state.", "The rest of the states lies in shells that aren't named, such as most elements' outer s, or in no orbital, as between the atoms. Most metals' empty p shells aren't projected on, so their neighbours' counts and shares take in part of that weight.", "The empty d shell of Ca is projected on for the shares, and not for the counts.", "The d shell of Ca is wide enough to take in part of the neighbours' states, so its weight in the filled states can be too high.", "The remaining notes are on the crystal's structure and ground state.", "The gap in r²SCAN is typically 20 to 30% too narrow, by our tests."], "structure": {"cell": {"a": 5.144, "b": 20.377, "c": 10.343, "beta": 91.19}, "sites": [["Li", "4e", 0, 0.1274, 0.25], ["Li", "4e", 0, 0.656, 0.25], ["Ca", "8f", 0.2456, 0.2851, 0.1455], ["Ca", "8f", 0.246, 0.0899, 0.6441], ["Ca", "8f", 0.2488, 0.4811, 0.632], ["Si", "8f", 0.1902, 0.1966, 0.452], ["Si", "8f", 0.2029, 0.3952, 0.9618], ["N", "8f", 0.1265, 0.3717, 0.5771], ["N", "8f", 0.1282, 0.1763, 0.088], ["N", "8f", 0.2281, 0.2259, 0.6163], ["N", "8f", 0.2335, 0.033, 0.1223], ["N", "8f", 0.2354, 0.4021, 0.13]], "relaxed_in": "r²SCAN", "starting_structure": "a calculated one from the Materials Project"}, "values": {"filled_shells": {"Si 3p": {"electrons_per_atom": 1.2, "centre_eV": -4.34, "lower_mark_eV": -6.3, "upper_mark_eV": -2.2}, "N 2p": {"electrons_per_atom": 4.7, "centre_eV": -2.38, "lower_mark_eV": -5.6, "upper_mark_eV": -0.6}}, "shares_within_0.3_eV_of_the_valence_band_top_percent": {"N 2p": 88, "Ca 3d": 7, "Si 3p": 1, "the rest": 4}, "shares_within_0.3_eV_of_the_conduction_band_bottom_percent": {"Ca 3d": 85, "N 2p": 5, "Si 3p": 4, "the rest": 6}, "shares_of_the_highest_filled_state_percent": {"N 2p": 92, "Ca 3d": 4, "Si 3p": 1, "the rest": 4}, "shares_of_the_lowest_empty_state_percent": {"Ca 3d": 86, "N 2p": 5, "Si 3p": 3, "the rest": 6}}, "ground_state": {"method": "r²SCAN", "program": "our DFT code", "energy_above_hull_meV_per_atom": 0, "magnetic_order": "none"}, "run_times": {"this_property": ["Our DFT code, r²SCAN single point with density of states, 2 runs (44 atoms, 75 k-points, 726-point k-mesh for the density of states): 2.3 to 2.7 min each on 16 vCPUs (AMD EPYC).", "Of these, the runs added for the analysis of the shells (methods run: r²SCAN) used 37 vCPU-minutes.", "Of these, the runs added for the analysis of the band edges (methods run: r²SCAN) used 43 vCPU-minutes.", "A calculation may also rest on runs that weren't added for it."]}}